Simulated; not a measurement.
{"formula": "GaAlSb2", "space_group": "P-4m2", "property": "relaxed structure and formation energy", "method": {"name": "r²SCAN+rVV10", "program": "dft", "known_error": "On compounds with a large volume per atom in our tests, it missed measured formation enthalpies by 0.06 eV per atom and volumes by 1.7% on average. Its competing phases and elements may have used one too. Put on one zero, their energies agreed within 0.13 meV per atom in nine of ten, but about one magnetic run in fifty ended in another state."}, "notes": ["A learned potential took the relaxation's first steps, and DFT finished it. No distortion of lower symmetry was looked for, except any that an order of spins or orbitals brings, so the crystal may be unstable against one.", "The values with spin–orbit coupling rest on a further run, with no atom moved. All the others leave it out.", "The hull is built from a list of measured and predicted phases of these elements, in the same method. Most of those were relaxed by a learned potential and then loosely by DFT, which in a few left the potential's cell as it was.", "The formation energy is relative to α-Ga, fcc Al and rhombohedral Sb.", "Without spin–orbit coupling, a narrow gap in r²SCAN+rVV10 of a compound of Sb, Te, Hg or Tl can be too wide as well as too narrow.", "With spin–orbit coupling a gap in r²SCAN+rVV10 is usually too narrow, so it needn't be nearer the real one than the gap without."], "values": {"formation_energy_eV_per_atom": -0.218, "energy_above_hull_meV_per_atom": 4, "cohesive_energy_eV_per_atom": 3.31, "band_gap_eV": 0.74, "gap_is_direct": false, "least_direct_gap_eV": 0.91, "density_g_per_cm3": 4.9, "volume_Å3_per_atom": 28.83, "magnetic_order": "none", "formation_energy_with_spin_orbit_eV_per_atom": -0.217, "band_gap_with_spin_orbit_eV": 0.53, "least_direct_gap_with_spin_orbit_eV": 0.7, "dimensions_of_bonding": 3, "is_polar": false, "nearest_neighbours_Å": {"Ga–Sb": 2.65, "Al–Sb": 2.66}, "neighbours": {"Ga": "4 Sb at 2.65 Å [tetrahedron]", "Al": "4 Sb at 2.66 Å [tetrahedron]", "Sb": "2 Ga at 2.65 Å and 2 Al at 2.66 Å"}, "lowest_mixture_of_other_formulas": [{"formula": "AlSb", "space_group": "F-43m", "share_of_atoms": 0.5, "formation_energy_eV_per_atom": -0.238, "structure_is_from": "the Materials Project"}, {"formula": "GaSb", "space_group": "F-43m", "share_of_atoms": 0.5, "formation_energy_eV_per_atom": -0.206, "structure_is_from": "the Materials Project"}], "energy_above_that_mixture_meV_per_atom": 4}, "structure": {"cell": {"a": 4.338, "c": 6.129}, "sites": [["Ga", "1a", 0, 0, 0], ["Al", "1c", 0.5, 0.5, 0.5], ["Sb", "2g", 0, 0.5, 0.2487]], "relaxed_in": "r²SCAN+rVV10", "before_relaxation": {"source": "a calculated one from the Open Quantum Materials Database", "space_group": "P-4m2", "cell": {"a": 4.398, "c": 6.218}, "sites": [["Ga", "1a", 0, 0, 0], ["Al", "1c", 0.5, 0.5, 0.5], ["Sb", "2g", 0, 0.5, 0.2499]]}}, "notes_on_the_results": {"notes": ["Another structure of this formula, one from the Materials Project in space group R3m, lies 1 meV per atom below the crystal, which counts as a tie, and has nearly the same volume.", "No moments survive from a start with parallel spins.", "The band gap is indirect, from Γ to R. The least direct gap lies at Γ."]}, "run_times": {"relaxation_and_ground_state": ["The learned potential PET-MAD, first guess at the structure, which DFT may not use (4 atoms): 15 s on 4 vCPUs (Intel Xeon).", "r²SCAN+rVV10 single point, 3 runs (4 atoms): from 4 s (96 k-points) to 8 s (360 k-points) on 4 vCPUs (AMD EPYC), summing to 18 s.", "r²SCAN+rVV10 relaxation (4 atoms, 150 k-points, 5 steps): 8 s on 4 vCPUs (AMD EPYC).", "r²SCAN+rVV10 single point with band energies, 4 runs (4 atoms, 245 k-points): from 7 s (bands at 24 k-points) to 12 s (bands at 100 k-points) on 4 vCPUs (AMD EPYC), summing to 33 s.", "r²SCAN+rVV10+SOC single point with band energies (4 atoms, 96 k-points, bands at 10 k-points): 9 s on 4 vCPUs (AMD EPYC).", "r²SCAN+rVV10+SOC single point with band energies (4 atoms, 96 k-points, with a search for the band edges over many further k-points): 6 s on 16 vCPUs (AMD EPYC).", "Together these used 7.1 vCPU-minutes."]}}